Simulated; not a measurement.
{"formula": "CaRh3O6", "space_group": "P2_1/m", "property": "Bader charges", "method": {"name": "r²SCAN, with Bader's analysis of the density", "program": "our DFT code", "known_error": "In our tests on over 100 crystals, our DFT code's and VASP's mean charges of an element differed by 0.01 e in the median, and by about 0.3 e at most, in perchlorates, where our DFT code's match a calculation with all the electrons."}, "notes": ["Sites are numbered by element in the order of the structure's list, and are given only where an element's atoms differ by 0.05 e or more.", "A Bader charge is not an oxidation state: in a salt it's usually smaller, and in an alloy it also counts how the atoms share the space.", "Our own script averages the atoms' charges, and gives any maximum of the density on a bond between two like atoms of a non-metal or metalloid to those atoms.", "The remaining notes are on the crystal's structure and ground state.", "r²SCAN can choose the wrong magnetic order, or give one to a crystal that really has none."], "caution": "The crystal's structure or ground state is in some doubt; see the notes after the results.", "structure": {"cell": {"a": 8.793, "b": 3.093, "c": 8.95, "beta": 114.5}, "sites": [["Ca", "2e", 0.1257, 0.25, 0.389], ["Rh", "2e", 0.2498, 0.25, 0.7629], ["Rh", "2e", 0.4527, 0.25, 0.339], ["Rh", "2e", 0.8545, 0.25, 0.0015], ["O", "2e", 0.0475, 0.25, 0.8224], ["O", "2e", 0.2316, 0.25, 0.1507], ["O", "2e", 0.4494, 0.25, 0.7245], ["O", "2e", 0.6438, 0.25, 0.5732], ["O", "2e", 0.6764, 0.25, 0.0789], ["O", "2e", 0.8535, 0.25, 0.3982]], "relaxed_in": "r²SCAN", "starting_structure": "a calculated one from the Alexandria database"}, "values": {"mean_charges_e": {"Ca": 1.6, "Rh": 1.41, "O": -0.97}, "charges_of_unlike_sites_e": {"Rh1": 1.49, "Rh2": 1.49, "Rh3": 1.27, "O1": -1.11, "O2": -0.93, "O3": -0.83, "O4": -1.05, "O5": -0.78, "O6": -1.15}, "mean_basin_volumes_Å3": {"Ca": 10.9, "Rh": 11.7, "O": 10.8}}, "ground_state": {"method": "r²SCAN", "program": "our DFT code", "energy_above_hull_meV_per_atom": 84, "magnetic_order": "antiferromagnetic"}, "notes_on_the_results": {"notes": ["The remaining notes are on the crystal's structure and ground state.", "The crystal lies 84 meV per atom above another structure of this formula, one built by analogy with a form of CaMn₃O₆, in space group P2_1/c.", "In r²SCAN, a gap as narrow as this crystal's is often half the real one, or less."]}, "run_times": {"this_property": ["Our DFT code, r²SCAN single point with Bader charges (20 atoms, 168 k-points, spin-polarised): 2.0 min on 16 vCPUs (Intel Xeon)."]}}